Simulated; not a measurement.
{"formula": "K(HF)2(AsF6)", "space_group": "C2/m", "property": "relaxed structure and formation energy", "method": {"name": "r²SCAN", "program": "dft", "known_error": "On oxides and halides in our tests, it missed measured formation enthalpies by 0.07 eV per atom and volumes by 1% on average. Its competing phases and elements may have used any of our builds. Put on one zero, their energies agreed within 0.13 meV per atom in nine of ten, but about one magnetic run in fifty ended in another state."}, "notes": ["The hull is built from a list of measured and predicted phases of these elements, in the same method. Most of those were relaxed by a learned potential and then loosely by DFT, which in a few left the potential's cell as it was.", "A label such as F1 counts that element's sites, in the structure's order.", "The formation energy is relative to bcc K, black As (not its usual form), H₂ molecules and F₂ molecules.", "Our list of phases has no other structure of this formula, so none was compared.", "The gap of a halide in r²SCAN is typically 25 to 35% too narrow, by our tests."], "structure": {"cell": {"a": 8.452, "b": 5.325, "c": 7.423, "beta": 100.46}, "sites": [["K", "2a", 0, 0, 0], ["As", "2c", 0, 0, 0.5], ["H", "4i", 0.2975, 0, 0.7681], ["F", "4i", 0.2103, 0, 0.5473], ["F", "4i", 0.315, 0, 0.8978], ["F", "8j", 0.0012, 0.2278, 0.333]], "relaxed_in": "r²SCAN", "before_relaxation": {"source": "a calculated one from the Alexandria database", "space_group": "P-1", "cell": {"a": 5.127, "b": 5.13, "c": 7.578, "alpha": 80.85, "beta": 81.66, "gamma": 64.95}, "sites": [["K", "1a", 0, 0, 0], ["As", "1b", 0, 0, 0.5], ["H", "2i", 0.2791, 0.2937, 0.2304], ["F", "2i", 0.2046, 0.2144, 0.4424], ["F", "2i", 0.2192, 0.7702, 0.3363], ["F", "2i", 0.2337, 0.7857, 0.6672], ["F", "2i", 0.2992, 0.3193, 0.1007]]}}, "values": {"formation_energy_eV_per_atom": -2.281, "energy_above_hull_meV_per_atom": 31, "cohesive_energy_eV_per_atom": 3.57, "band_gap_eV": 6.71, "gap_is_direct": false, "least_direct_gap_eV": 6.76, "density_g_per_cm3": 2.71, "volume_Å3_per_atom": 13.69, "magnetic_order": "none", "dimensions_of_bonding": 3, "is_polar": false, "nearest_neighbours_Å": {"H–F": 0.95, "As–F": 1.74, "K–F": 2.75}, "neighbours": {"K": "10 F (4 at 2.75, 2 at 2.90 and 4 at 3.11 Å)", "As": "6 F (4 at 1.74 and 2 at 1.75 Å) [AsF₆ octahedron]", "H": "1 F at 0.95 Å, facing 1 F at 1.67 Å (F–H···F 163°)", "F1": "1 H at 1.67 Å (bonded to another atom) and 1 As at 1.75 Å", "F2": "1 H at 0.95 Å and 3 K (1 at 2.90 and 2 at 3.11 Å)", "F3": "1 As at 1.74 Å and 1 K at 2.75 Å"}, "lowest_mixture_of_other_formulas": [{"formula": "KAsF6", "space_group": "R-3", "share_of_atoms": 0.667, "formation_energy_eV_per_atom": -2.645, "structure_is_from": "the Materials Project"}, {"formula": "HF", "space_group": "Cmc2_1", "share_of_atoms": 0.333, "formation_energy_eV_per_atom": -1.647, "structure_is_from": "our own calculations"}], "energy_above_that_mixture_meV_per_atom": 31}, "notes_on_the_results": {"notes": ["DFT reaches this structure both by itself and after a learned potential has taken the relaxation's first steps. No distortion of lower symmetry was looked for, except any that an order of spins or orbitals brings, so the crystal may be unstable against one.", "The crystal's relaxation began in space group P-1 with 12 atoms in the primitive cell, and ended within 0.03 Å of the higher symmetry of space group C2/m.", "No moments survive from a start with parallel spins.", "The band gap is indirect, from the zone-boundary point k = (1, 0, −0.5) to Γ. The least direct gap lies at Γ. Here k is in the reciprocal axes of the conventional cell."]}, "run_times": {"relaxation_and_ground_state": ["The learned potential PET-MAD, first guess at the structure, which DFT may not use (12 atoms): 13 s on 4 vCPUs (AMD EPYC).", "r²SCAN single point, 2 runs (12 atoms, spin-polarised): 16 s (60 k-points) and 19 s (75 k-points) on 4 vCPUs (Intel Xeon).", "r²SCAN relaxation, 4 runs (12 atoms): from 6 s (48 k-points, 6 steps) to 18 s (75 k-points, 8 steps) on 16 vCPUs, summing to 40 s.", "r²SCAN single point with band energies (12 atoms, 75 k-points, bands at 229 k-points): 10 s on 16 vCPUs (Intel Xeon).", "r²SCAN single point with band energies (12 atoms, 75 k-points, bands at 29 k-points): 17 s on 4 vCPUs (Intel Xeon).", "Together these used 18 vCPU-minutes."]}}